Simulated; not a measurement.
{"formula": "InAs", "space_group": "P6_3mc", "property": "phonon-limited carrier mobility", "of": {"carriers": "electrons"}, "method": {"name": "An attempt at the Boltzmann equation with all phonons and electron–phonon matrix elements in PBEsol at the structure given", "program": "ABINIT 10.8.3"}, "caution": "Some of these results are doubtful; see the notes after them.", "values": {"drift_mobility_300K_cm2_per_V_s": null}, "structure": {"cell": {"a": 4.291, "c": 7.054}, "sites": [["In", "2b", "1/3", "2/3", 0], ["As", "2b", "1/3", "2/3", 0.3742]], "relaxed_in": "r²SCAN+rVV10", "starting_structure": "a calculated one from the Open Quantum Materials Database"}, "ground_state": {"method": "r²SCAN+rVV10", "program": "our DFT code", "energy_above_hull_meV_per_atom": 7, "magnetic_order": "none"}, "notes_on_the_results": {"notes": ["No value is given, since we calculate the scattering in PBEsol, in which this crystal's valence and conduction bands overlap or lie under 0.1 eV apart, or else meet once spin–orbit coupling is added.", "The remaining notes are on the crystal's structure and ground state.", "The crystal lies 7 meV per atom above another structure of this formula, a measured one (COD 1537448) in space group F-43m.", "In r²SCAN+rVV10, a gap as narrow as this crystal's is often half the real one, or less."], "on_the_method": {"known_error": "It leaves out defects, dopants, polarons and two-phonon scattering, and our tests, in which ten mobilities came out 0.7 to 3.2 times those measured, had no run that failed a check, as this one did."}}, "run_times": {"this_property": ["ABINIT, PBEsol search for band valleys with its ground state (4 atoms): 34 s on 32 vCPUs (Intel Xeon)."]}}